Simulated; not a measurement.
{"series": "Zn(C2H5)2* → Zn(C2H5)* + C2H5* on Ru(0001)", "what_changes": "the layer that covers the face", "about": "These values are gathered from the members' own records, and the series may have further members that aren't given here. A pair of members is compared in the methods that have both. The methods disagree on it if two put it in opposite orders, each by more than any stated margin, and it's otherwise too close to tell if one is within that margin. Signs are counted likewise. A percentage is null where the mean size is within the margin. Agreement between methods doesn't show that they're right.", "quantities": [{"quantity": "the top above the free molecule, in eV", "methods_and_checks": ["Plane-wave PAW DFT. rev-vdW-DF2 made the structures and vibrations, from starts that learned potentials proposed, and r²SCAN+rVV10, optB88-vdW and RPBE are single points on those structures. optB88-vdW is close kin to rev-vdW-DF2, so their agreement shows little. RPBE has no dispersion, so it binds large fragments too weakly, to the slab and to each other. A star marks what is adsorbed. Energies are electronic, with no zero-point energy unless they say so. PET-MAD ran with D3 dispersion. A covered cell keeps its whole layer, and no barrier to getting through that is counted. Against 15 barriers of small molecules on Ru, Rh, Ir and NiAl, derived from measurements (three are those of functionals that match molecular beams, one of them RPBE), the mean absolute error was 0.41 eV (46% of the mean size) in rev-vdW-DF2, 0.50 (55%) in r²SCAN+rVV10, 0.35 (39%) in optB88-vdW and 0.16 (18%) in RPBE. On average rev-vdW-DF2 put the 7 from the gas 0.56 eV (77%) too low, the 5 splittings on the surface 0.29 eV (31%) too low and the 3 recombinations 0.28 eV (22%) too high. In rev-vdW-DF2, 29 differences between them of over 0.2 eV (0.87 on average) were 58% off, and 86% had the right sign. So rev-vdW-DF2 missed our pass mark (0.2 eV and 25%, with differences under 50% off and 85% right in sign). RPBE met it. Trends between faces are barely tested. No measured case had a halogen, a precursor or a large ligand, or was on Mo or a silicide. That check is of clean faces. Among spectators only two values were checked, water's binding among O on Ru and CO's barrier to burning among O on Rh (with 0.44 of a layer, against the measured 0.5), and the mean absolute error was 0.18 eV (20% of the mean size) in rev-vdW-DF2, 0.33 (37%) in r²SCAN+rVV10, 0.18 (21%) in optB88-vdW and 0.27 (30%) in RPBE. These are too few for a pass."], "members": [{"member": "none", "note": "In DFT a rough band between a minimum of the reactants and one of the products showed no saddle above both, so the top is the highest minimum on it.", "rev-vdW-DF2": -1.21, "r²SCAN+rVV10": -1.6, "optB88-vdW": -1.26, "RPBE": 0.18}, {"member": "hfac*, 2 in the cell, or 1.3 a nm² (hfac is hexafluoroacetylacetonate, C5HO2F6)", "note": "On the lowest proposed path DFT found no saddle, and its start relaxed straight to the products. Its own record lists doubts.", "r²SCAN+rVV10": -2.51, "optB88-vdW": -2.2, "RPBE": -0.43}, {"member": "acac*, 4 in the cell, or 2.5 a nm² (acac is acetylacetonate, C5H7O2)", "note": "On the lowest proposed path DFT found no saddle, and its start relaxed straight to the products. Its own record lists doubts.", "r²SCAN+rVV10": -1.41, "optB88-vdW": -1.29, "RPBE": 0.6}, {"member": "Me-amd*, 5 in the cell, or 3.1 a nm² (Me-amd is N,N'-dimethylacetamidinate, C4H9N2)", "note": "Its own record lists doubts.", "rev-vdW-DF2": -0.65, "r²SCAN+rVV10": -1.17, "optB88-vdW": -0.73, "RPBE": 2.19}, {"member": "C2H5*, 5 in the cell, or 4.9 a nm²", "note": "On the lowest proposed path DFT found no saddle, and its start relaxed straight to the products. Its own record lists doubts. ", "rev-vdW-DF2": -0.85, "r²SCAN+rVV10": -1.2, "optB88-vdW": -1.0, "RPBE": 1.12}, {"member": "Cl*, 6 in the cell, or 5.9 a nm²", "note": "In DFT a rough band between a minimum of the reactants and one of the products showed no saddle above both, so the top is the highest minimum on it.", "rev-vdW-DF2": -1.02, "r²SCAN+rVV10": -1.33, "optB88-vdW": -1.15, "RPBE": 0.66}, {"member": "O*, 10 in the cell, or 9.8 a nm²", "note": "Its own record lists doubts.", "rev-vdW-DF2": -1.16, "r²SCAN+rVV10": -1.52, "optB88-vdW": -1.27, "RPBE": 0.35}, {"member": "F*, 12 in the cell, or 11.8 a nm²", "note": "On the lowest proposed path DFT couldn't converge this step's saddle, so the barrier is only an estimate, which may be too high or too low. Its own record lists doubts.", "rev-vdW-DF2": -1.86, "r²SCAN+rVV10": -2.3, "optB88-vdW": -2.11, "RPBE": -0.66}, {"member": "Zn*, 16 in the cell, or 15.7 a nm²", "rev-vdW-DF2": -0.36, "r²SCAN+rVV10": -0.75, "optB88-vdW": -0.43, "RPBE": 0.77}]}]}